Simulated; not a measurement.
{"material": "A free film of cubic (fluorite, Fm-3m) CeO2 with (110) faces, 8 layers of cations thick, at its crystal's own lattice, with 6 × (H2O taken up) on each face of the cell", "series": ["A free film of cubic (fluorite, Fm-3m) CeO2 with (110) faces, 8 layers of cations thick, at its crystal's own lattice, with both faces ended alike. What changes is the ending.", "A free film of cubic (fluorite, Fm-3m) CeO2 with (110) faces, 8 layers of cations thick, at its crystal's own lattice, with n × (H2O taken up) on each face of the cell. What changes is the number n."], "method": "Plane-wave PAW DFT in VASP 6.6.1, with static nuclei and a 600 eV cutoff, on a neutral periodic film of Ce16O44H24 with 14 Å of vacuum and a dipole correction. It was cut from the crystal's r²SCAN+rVV10 structure (indexed on a cell of 5.427, 5.427 and 5.427 Å at 90.0°, 90.0° and 90.0°), with a face of 5.427 × 7.675 Å at 90.0°. Energies are on a 2×1 k-mesh that is shifted off Γ. Levels are on a 2×2 one with Γ, which can miss a band's edge, and so are HSE06's energies, as differences from r²SCAN+rVV10's. One-shot HSE06 is HSE06's energy and levels on r²SCAN+rVV10's orbitals, without self-consistency. There is no vibrational energy, substrate or electrode. The learned potential PET-MAD, with an electrostatic term of ours, relaxed 1678 arrangements of a face on 2 cuts of the crystal, with the inside held, and then 64 whole films. With its steps, r²SCAN+rVV10 relaxed 6 structures, and this is the lowest that keeps the phase. The others ended +0.21, +0.21, +0.25, +0.25 and +0.27 eV from it. No larger cell was searched, and no other phase unless the film fell into it. Every atom was free, with no symmetry. The other functionals' values are single points on that structure and on its crystal's. By our own marks, a film keeps its phase if at most a twentieth of its middle layers' bonds break, as few are new, and as vectors they lie within 0.35 Å of the crystal's on average. A bond that moves by over 1.2 Å counts as broken.", "known_errors": ["r²SCAN+rVV10's adsorption energies of water, with no vibrations, against 10 heats measured on oxides' powders: 39% off on average (our mark is 25%), and 10 are too large in size; the changes between them are 59% off (mark 50%), and 26 of 33 go the right way. This missed our marks.", "r²SCAN+rVV10's adsorption energies of water and ammonia, with no vibrations, against 6 from thermal desorption off single faces of TiO2 and MgO: 24% off on average (our mark is 25%), and 5 are too large in size; the changes between them are 40% off (mark 50%), and 6 of 6 go the right way. This met our marks.", "r²SCAN+rVV10's surface energies with water, against 7 measured on powders: 62% off on average (our mark is 25%), and 0 are too large in size; the changes between them are 92% off (mark 50%), and 13 of 17 go the right way. This missed our marks.", "The crystals' ionisation energies in HSE06, one-shot or self-consistent, against 9 from photoemission on oxides and GaN: 7% off on average (our mark is 10%), and 3 are too large in size; the changes between them are 71% off (mark 50%), and 24 of 27 go the right way. This missed our marks.", "A search with twice the effort, from another seed, found a lower form, by over 0.02 J/m², in 3 of 34 films with an ending or moved ions that keep their phase. The largest gain was 0.09 J/m², or 8% of their mean surface energy.", "The records give the forms so found, but a film with no such start may have missed as much.", "With hydrogen on the faces, the levels depend on which of several nearly tied arrangements is lowest. In 33 of our first 94 watered films with several forms, those within 0.1 eV of each other differed by over 0.5 eV in the vacuum's step, and by up to 1.9 eV, or 30% of an ionisation energy.", "In PBEsol, Quantum ESPRESSO's energies for each area differ from VASP's by 1.1% on average, in 82 of our bare films.", "On average over the 20 of our bare CeO2 films that had both, one-shot HSE06 differs from self-consistent HSE06 by 1.1% in the energy for each area, -0.05 eV (-0.7%) in the ionisation energy and +1.02 eV (+32.1%) in the gap."], "doubts": ["Some of these results are doubtful; see the notes after them."], "thickness_at_the_crystal's_density_nm": 1.53, "r²SCAN+rVV10_phase": "Of the 96 bonds that its middle has as cut, it has broken 0, and it has made 0 new. As vectors they lie 0.05 Å from the crystal's. The coordination there is 8.0. So it keeps its phase.", "energies": {"about": "The film's energy over that of its crystal and the gases, for the area of its two faces, so it's their mean. The cell takes up 12 H2O, as free molecules at 0 K.", "surface_energy_J_per_m2": {"r²SCAN+rVV10": -0.815, "r²SCAN": -0.753, "PBEsol": -0.82, "LDA": -1.407, "one-shot HSE06": -0.533}, "the_compound's_usual_phase": "cubic (fluorite, Fm-3m)", "the_film's_energy_over_that_phase's_crystal_and_the_gases_meV_per_cation": {"r²SCAN+rVV10": -264.8, "r²SCAN": -244.8, "PBEsol": -266.5, "LDA": -457.3, "one-shot HSE06": -173.2}, "coverage": "14.41 × (H2O taken up) per nm²", "energy_of_the_change_from_the_bare_film_eV": {"for": "each (H2O taken up)", "r²SCAN+rVV10": -0.975, "r²SCAN": -0.854, "PBEsol": -0.855, "LDA": -1.191, "one-shot HSE06": -0.735, "methods_agree_on_the_sign": "yes"}}, "r²SCAN+rVV10_stress": {"about": "The film's stress beyond its crystal's, as the mean of its two faces. It's positive where a face would shrink, and x is along the cell's first axis.", "surface_stress_N_per_m": {"xx": 0.12, "yy": -0.22, "xy": 0.0}}, "levels_eV": {"the_top's_vacuum_over_the_bottom's": {"r²SCAN+rVV10": 0.0, "r²SCAN": 0.0, "PBEsol": 0.0, "LDA": 0.0}, "about_the_edges": "Against the vacuum beside each face. The film's own edges are its last filled and first empty levels, wherever in the film they lie. The crystal's edges are those of the bulk, placed by the mean potential at the middle layers' cations, so they leave out surface states and confinement.", "the_film's_own_edges": {"r²SCAN+rVV10": {"top": {"ionisation_energy": 7.06, "electron_affinity": 4.84}, "bottom": {"ionisation_energy": 7.07, "electron_affinity": 4.84}, "gap": 2.23}, "one-shot HSE06": {"top": {"ionisation_energy": 7.64, "electron_affinity": 3.11}, "bottom": {"ionisation_energy": 7.64, "electron_affinity": 3.11}, "gap": 4.53}}, "the_crystal's_edges": {"r²SCAN+rVV10": {"top": {"ionisation_energy": 7.04, "electron_affinity": 4.86}, "bottom": {"ionisation_energy": 7.04, "electron_affinity": 4.86}, "gap": 2.18}, "one-shot HSE06": {"top": {"ionisation_energy": 7.57, "electron_affinity": 3.14}, "bottom": {"ionisation_energy": 7.58, "electron_affinity": 3.14}, "gap": 4.44}}, "change_in_the_crystal's_ionisation_energy_from_the_bare_film_as_the_faces'_mean": {"r²SCAN+rVV10": 1.53, "one-shot HSE06": 1.53, "methods_agree_on_the_sign": "yes"}}, "r²SCAN+rVV10_structure": {"about": "Coordinations are Hoppe's effective ones, with their weighted bond lengths. An anion's charge is Bader's, with its hydrogens'. A face's anions are those down to 1.2 Å under its outer layer of cations.", "space_group_within_0.05_A": "P2_1", "its_cut_leaves_two_like_faces": true, "the_crystal": {"coordination": 8.0, "bond_A": 2.35, "bader_charge_e": 2.38, "anions": ["8 O on 4 cations at 2.35 Å, -1.19 e"]}, "layers_of_cations_from_the_top": {"coordination": [7.4, 7.9, 8.0, 8.0, 8.0, 8.0, 7.9, 7.4], "bond_A": [2.342, 2.345, 2.351, 2.35, 2.35, 2.351, 2.345, 2.342], "bader_charge_e": [2.43, 2.39, 2.39, 2.38, 2.38, 2.39, 2.39, 2.43]}, "spacings_between_them_A": [1.972, 1.891, 1.935, 1.908, 1.935, 1.891, 1.972], "their_changes_from_the_crystal's_percent": [2.8, -1.5, 0.8, -0.5, 0.8, -1.5, 2.8], "each_face's_anions_and_any_foreign_ones_inside": {"top": ["2 O on 3 cations at 2.25 Å, -1.14 e", "2 OH on 1 cation at 2.34 Å, -0.66 e", "2 OH on 3 cations at 2.46 Å, -0.63 e", "2 OH2 on 0 cations, -0.01 e", "2 OH2 on 1 cation at 2.53 Å, -0.02 e"], "bottom": ["2 O on 3 cations at 2.25 Å, -1.14 e", "2 OH on 1 cation at 2.34 Å, -0.66 e", "2 OH on 3 cations at 2.46 Å, -0.63 e", "2 OH2 on 0 cations, -0.01 e", "2 OH2 on 1 cation at 2.53 Å, -0.02 e"]}, "cell_A": [[5.427, 0.0, 0.0], [0.0, 7.675, 0.0], [0.0, 0.0, 35.8]], "fractional_positions": {"H": "0.4827 0.9972 0.8041; 0.9739 0.9910 0.8008; 0.3157 0.0998 0.7767; 0.8019 0.8940 0.7723; 0.3057 0.8228 0.7666; 0.7927 0.1772 0.7612; 0.3540 0.3606 0.7598; 0.7568 0.6295 0.7524; 0.0923 0.7320 0.7441; 0.0060 0.2741 0.7418; 0.1083 0.0023 0.7113; 0.1154 0.5044 0.7104; 0.6153 0.7473 0.2896; 0.6083 0.2493 0.2887; 0.5058 0.9775 0.2582; 0.5922 0.5197 0.2559; 0.2566 0.6221 0.2476; 0.8536 0.8909 0.2402; 0.2924 0.0744 0.2388; 0.8055 0.4288 0.2334; 0.3016 0.3576 0.2276; 0.8153 0.1517 0.2233; 0.4735 0.2606 0.1992; 0.9822 0.2543 0.1959", "O": "0.3141 0.0008 0.7947; 0.8082 0.9929 0.7904; 0.2757 0.7292 0.7480; 0.3072 0.2597 0.7454; 0.8216 0.2709 0.7428; 0.7941 0.7377 0.7397; 0.2329 0.0004 0.6920; 0.2303 0.5056 0.6898; 0.7224 0.0017 0.6837; 0.7167 0.4974 0.6815; 0.2657 0.2498 0.6358; 0.2675 0.7534 0.6354; 0.7667 0.7521 0.6330; 0.7663 0.2486 0.6323; 0.2459 0.5005 0.5808; 0.2460 0.0016 0.5807; 0.7456 0.5014 0.5801; 0.7461 0.0000 0.5800; 0.2498 0.7510 0.5270; 0.2498 0.2509 0.5269; 0.7498 0.2510 0.5268; 0.7498 0.7505 0.5266; 0.2498 0.5012 0.4734; 0.2498 0.0006 0.4732; 0.7498 0.0008 0.4731; 0.7498 0.5006 0.4730; 0.2460 0.2517 0.4200; 0.2455 0.7503 0.4199; 0.7459 0.2500 0.4193; 0.7459 0.7511 0.4192; 0.2662 0.0030 0.3677; 0.2666 0.4995 0.3670; 0.7675 0.4982 0.3646; 0.7657 0.0018 0.3642; 0.2167 0.7543 0.3185; 0.2224 0.2500 0.3163; 0.7303 0.7460 0.3102; 0.7329 0.2512 0.3080; 0.2940 0.5140 0.2603; 0.3213 0.9806 0.2572; 0.8069 0.9919 0.2547; 0.7756 0.5224 0.2520; 0.3078 0.2587 0.2096; 0.8136 0.2507 0.2053", "Ce": "0.5225 0.7516 0.6886; 0.5178 0.2517 0.6885; 0.9992 0.0009 0.6338; 0.9975 0.5008 0.6332; 0.5000 0.7515 0.5807; 0.5003 0.2503 0.5807; 0.9989 0.0008 0.5267; 0.9990 0.5009 0.5266; 0.4990 0.7508 0.4734; 0.4989 0.2508 0.4733; 0.0003 0.0013 0.4193; 0.0000 0.5002 0.4193; 0.4975 0.7509 0.3668; 0.4992 0.2508 0.3662; 0.0178 0.0000 0.3115; 0.0225 0.5001 0.3114"}}, "notes_on_the_results": {"doubts": ["Some of its molecules are on no cation, and can turn at little cost, so its levels and the vacuum's step are those of just one of many nearly tied arrangements."]}, "run_times": ["a crystal's r²SCAN+rVV10 relaxation in VASP, with steps from PET-MAD (12 atoms): 352 s on 16 vCPUs (AMD EPYC).", "a search of the faces with the learned potential PET-MAD, 6 runs (48 to 84 atoms): 314 to 1,442 s each on 16 vCPUs (AMD EPYC, Intel Xeon).", "a film's r²SCAN+rVV10 relaxation in VASP, with steps from PET-MAD, 8 runs (48 to 84 atoms): 707 to 2,226 s each on 16 vCPUs (AMD EPYC, Intel Xeon).", "relaxations with the learned potential PET-MAD, 3 runs (48 to 84 atoms): 52 to 60 s each on 8 vCPUs (AMD EPYC, Intel Xeon).", "a film's single points in VASP, in r²SCAN+rVV10, r²SCAN, PBEsol and the LDA, with Bader's charges by critic2, 2 runs (48 to 84 atoms): 1,208 to 1,959 s each on 16 vCPUs (AMD EPYC).", "a film's one-shot HSE06 single point in VASP, after one in r²SCAN+rVV10 (84 atoms): 1,020 s on 32 vCPUs (AMD EPYC).", "a crystal's single points in VASP, in r²SCAN+rVV10, r²SCAN, PBEsol and the LDA, with Bader's charges by critic2 (12 atoms): 156 s on 8 vCPUs (AMD EPYC).", "a crystal's one-shot HSE06 single point in VASP, after one in r²SCAN+rVV10, 2 runs (12 atoms): 147 to 158 s each on 8 vCPUs (AMD EPYC).", "a crystal's single points in VASP, in r²SCAN+rVV10, r²SCAN, PBEsol and the LDA, with Bader's charges by critic2 (12 atoms): 230 s on 16 vCPUs (AMD EPYC).", "a film's one-shot HSE06 single point in VASP, after one in r²SCAN+rVV10 (48 atoms): 987 s on 16 vCPUs (AMD EPYC).", "a film's HSE06 single point in VASP, after one in r²SCAN+rVV10 (48 atoms): 6,214 s on 32 vCPUs (Intel Xeon).", "a crystal's HSE06 single point in VASP, after one in r²SCAN+rVV10 (12 atoms): 1,293 s on 16 vCPUs (AMD EPYC).", "a molecule's r²SCAN+rVV10 relaxation in VASP, and its single points in the other functionals (3 atoms): 457 s on 16 vCPUs (AMD EPYC)."]}